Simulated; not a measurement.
{"property": "core-level binding energies and their shifts (XPS)", "surface": "α-cristobalite SiO₂(101) with 2.4 OSiMe₃ and 2.4 OH per nm²", "species": "The face's own top atoms, with nothing added.", "structure_from": "r²SCAN+rVV10 in our DFT code relaxed it.", "series": ["Core levels of the metals, nitrides and oxides that meet in selective deposition, changing the surface", "Core levels of α-cristobalite SiO₂(101), changing how the surface is ended"], "slab": "The slab was cut from the bulk crystal, with two sheets of tetrahedra. Its lowest layers are held at the bulk's places, and their cut bonds are capped with H. Its top was annealed with the learned potential PET-MAD-S 1.6, and r²SCAN+rVV10 then chose among several forms. SiMe₃ took the place of H in half of the silanols. Here its cell has 64 O, 36 Si, 48 H and 12 C in all, on 1.63 nm². The groups are crowded, and this is one of several ways to place them.", "definition": "A binding energy is the energy that takes one electron out of that atom's core shell, with the other electrons relaxed and the nuclei held, as in the main line of an X-ray photoelectron spectrum (XPS). It counts from the clean face's vacuum level, with the substrate's own lines held where they are on the clean face, as spectra are aligned in practice. A measured spectrum counts from the sample's Fermi level, and so lies several eV lower, so it's the distances between the lines here, the substrate's included, that compare with one. A shift is this line less the other, so that a positive one is a higher binding energy. Its initial-state part is the change in the depth of the shell's Kohn–Sham level without a hole, and its final-state part is the rest, which is negative where the hole is better screened. Satellites, multiplets and vibrations are left out.", "method": "Plane-wave PAW DFT in VASP 6.6.1, in r²SCAN, HSE06 and PBEsol, all on that one structure, with a cutoff of 450 eV, real-space projectors, Gaussian smearing of 0.05 eV, the Γ point, and the Coulomb kernel cut off across the vacuum. The PAW files are O, Si_GW, H and C. Each energy is the difference of two self-consistent total energies, with and without the hole (ΔSCF). The hole is spherical and has no spin, and the rest of the core is frozen. The runs have no spin. The electron leaves the slab. Our own classical correction turns the thin slab, with a hole in every cell, into a thick solid with one hole. It treats the hole as a charge in a layered dielectric (after Komsa and Pasquarello, Phys. Rev. Lett. 110, 095505, 2013), whose permittivity is the slab's own answer to a field in r²SCAN. With a hole the bands' fillings are held, with few or no empty bands, so VASP's warnings of too few bands and of their order are expected. The energy is minimised until a step gains under 3 meV, or for at most 16 steps (twice, if those still gain over 30), in PBEsol from the ground state's orbitals, and then in each other functional from the last one's. That aims at the state which grows out of the ground state, though where the hole pulls an empty level down, electrons can drift into it. Charges are Bader's, from critic2, and count the hole's own. They're only a rough guide to a shift, since a hole makes its atom's basin swell, and the border between two atoms of one element moves easily. A bond here is a distance within about 0.4 Å of the sum of two covalent radii.", "scale": "The calculation gives only differences, so each functional is made to match one measured line of each element, which no shift depends on: C 1s at 290.84 eV in CH4 gas (as given by Wang and Chong, 2025); Si 2p3/2 at 107.1 eV in SiH4 gas (our estimate from the 107.3 eV that Ozaki et al., 2016 give for Si 2p, which we take for the doublet's centre); O 1s at 539.9 eV in H2O gas (as given by Ozaki et al., 2016).", "known_errors": "Our lab check was on OH, water and small molecules on oxides, half of them on TiO₂. r²SCAN missed 14 measured shifts between two lines of one element in one sample by 0.30 eV on average, or 11% of their mean size (HSE06 by 0.31 eV and PBEsol by 0.29 eV), and by 1.1 at most, and had the right sign in 14 of the 14 of 0.2 eV or more. It missed 4 distances between lines of unlike elements by 0.34 eV on average, or 0.16% (HSE06 by 0.26 eV and PBEsol by 0.53 eV), and by 0.5 at most. That met our own marks. It had no case like this one, with such a species on this sort of substrate, so these values' errors may be larger. On the molecules by which we chose the PAW files, r²SCAN's shifts differed on average from those of all-electron PySCF, whose whole core relaxes, by 0.05 eV for C (1%; 10 molecules; 0.03 eV in the final-state part alone), 0.18 eV for Si (7%; 6 molecules; 0.11 eV in the final-state part alone) and 0.03 eV for O (2%; 8 molecules; 0.05 eV in the final-state part alone). In tests on a few insulators and semiconductors, a line moved by 0.03 eV on average and 0.16 at most with the holes twice as far apart, at the same coverage (21 holes, in PBEsol); by 0.03 eV on average and 0.10 at most with a thicker slab (9 holes, in PBEsol); by 0.01 eV on average and 0.08 at most with a finer k-mesh (15 holes, in PBEsol); by 0.03 eV on average and 0.13 at most with a cutoff of 600 eV and exact projectors (9 holes, in r²SCAN). Between our thin slabs of one compound, the distance of the substrate's own lines from each other varies by up to about 0.4 eV (0.7 in SrTiO₃). A line also depends on its structure: bonds 0.02 Å shorter moved one molecule's Hf 4f by 0.22 eV.", "substrate": {"about": "Its own lines are of a hole on one atom near the clean slab's middle, which is only 7 Å under its outermost atoms, moved by their initial-state shifts to the mean of that element's atoms there.", "binding_energy_eV": {"Si 2p3/2": {"r²SCAN": 107.84, "HSE06": 107.87, "PBEsol": 107.58}, "O 1s": {"r²SCAN": 537.27, "HSE06": 537.23, "PBEsol": 537.22}}, "electronic_permittivity_in_the_slab's_middle_in_r²SCAN": 2.2}, "lines": [{"line": "C 1s", "atom": "C1", "which_is": "C bonded to 3 H and Si", "atoms_like_it_with_itself": 4, "bond_lengths_ang": {"H": [1.09, 1.09, 1.09], "Si": [1.86]}, "height_over_the_clean_face's_outermost_heavy_atom_ang": 0.0, "binding_energy_eV": {"r²SCAN": 289.0, "HSE06": 289.02, "PBEsol": 289.03}, "in_r²SCAN": {"bader_charge_without_and_with_the_hole_e": [-0.75, -1.42], "range_of_the_like_atoms'_initial-state_shifts_from_this_one_eV": [-0.06, 0.04], "correction_for_the_hole's_images_already_included_eV": 2.28}}, {"line": "Si 2p3/2", "atom": "Si2", "which_is": "Si bonded to O and 3 C", "atoms_like_it_with_itself": 4, "bond_lengths_ang": {"O": [1.67], "C": [1.86, 1.86, 1.86]}, "height_over_the_clean_face's_outermost_heavy_atom_ang": -1.4, "binding_energy_eV": {"r²SCAN": 105.7, "HSE06": 105.71, "PBEsol": 105.64}, "shifts": [{"from": "the substrate's own line", "eV": {"r²SCAN": -2.14, "HSE06": -2.15, "PBEsol": -1.95}, "initial-state_part_in_r²SCAN_eV": -1.86, "final-state_part_in_r²SCAN_eV": -0.28}], "in_r²SCAN": {"bader_charge_without_and_with_the_hole_e": [2.9, 2.16], "range_of_the_like_atoms'_initial-state_shifts_from_this_one_eV": [-0.01, 0.15], "correction_for_the_hole's_images_already_included_eV": 2.19}}, {"line": "O 1s", "atom": "O3", "which_is": "O bonded to H and Si", "atoms_like_it_with_itself": 4, "bond_lengths_ang": {"H": [0.96], "Si": [1.62]}, "height_over_the_clean_face's_outermost_heavy_atom_ang": -3.3, "binding_energy_eV": {"r²SCAN": 537.76, "HSE06": 537.73, "PBEsol": 537.68}, "shifts": [{"from": "the substrate's own line", "eV": {"r²SCAN": 0.49, "HSE06": 0.5, "PBEsol": 0.46}, "initial-state_part_in_r²SCAN_eV": -0.01, "final-state_part_in_r²SCAN_eV": 0.5}], "in_r²SCAN": {"bader_charge_without_and_with_the_hole_e": [-1.46, null], "range_of_the_like_atoms'_initial-state_shifts_from_this_one_eV": [0.0, 0.09], "correction_for_the_hole's_images_already_included_eV": 2.06}}, {"line": "Si 2p3/2", "atom": "Si4", "which_is": "Si bonded to 4 O", "atoms_like_it_with_itself": 4, "bond_lengths_ang": {"O": [1.62, 1.62, 1.62, 1.62]}, "height_over_the_clean_face's_outermost_heavy_atom_ang": -4.9, "binding_energy_eV": {"r²SCAN": 107.86, "HSE06": 107.89, "PBEsol": 107.6}, "shifts": [{"from": "the substrate's own line", "eV": {"r²SCAN": 0.02, "HSE06": 0.02, "PBEsol": 0.02}, "initial-state_part_in_r²SCAN_eV": -0.11, "final-state_part_in_r²SCAN_eV": 0.13}], "in_r²SCAN": {"bader_charge_without_and_with_the_hole_e": [3.23, 3.5], "range_of_the_like_atoms'_initial-state_shifts_from_this_one_eV": [-0.04, 0.01], "correction_for_the_hole's_images_already_included_eV": 2.03}}, {"line": "O 1s", "atom": "O5", "which_is": "O bonded to 2 Si", "atoms_like_it_with_itself": 4, "bond_lengths_ang": {"Si": [1.61, 1.67]}, "height_over_the_clean_face's_outermost_heavy_atom_ang": -2.7, "binding_energy_eV": {"r²SCAN": 536.72, "HSE06": 536.67, "PBEsol": 536.72}, "shifts": [{"from": "the substrate's own line", "eV": {"r²SCAN": -0.55, "HSE06": -0.56, "PBEsol": -0.5}, "initial-state_part_in_r²SCAN_eV": -0.41, "final-state_part_in_r²SCAN_eV": -0.14}], "in_r²SCAN": {"bader_charge_without_and_with_the_hole_e": [-1.63, -0.91], "range_of_the_like_atoms'_initial-state_shifts_from_this_one_eV": [-0.02, 0.17], "correction_for_the_hole's_images_already_included_eV": 2.12}}, {"line": "C 1s", "atom": "C6", "which_is": "C bonded to 3 H and Si", "atoms_like_it_with_itself": 6, "bond_lengths_ang": {"H": [1.09, 1.09, 1.09], "Si": [1.86]}, "height_over_the_clean_face's_outermost_heavy_atom_ang": -0.8, "binding_energy_eV": {"r²SCAN": 288.84, "HSE06": 288.86, "PBEsol": 288.85}, "in_r²SCAN": {"bader_charge_without_and_with_the_hole_e": [-0.74, -1.38], "range_of_the_like_atoms'_initial-state_shifts_from_this_one_eV": [-0.04, 0.17], "correction_for_the_hole's_images_already_included_eV": 2.22}}, {"line": "C 1s", "atom": "C7", "which_is": "C bonded to 3 H and Si", "atoms_like_it_with_itself": 2, "bond_lengths_ang": {"H": [1.09, 1.09, 1.09], "Si": [1.86]}, "height_over_the_clean_face's_outermost_heavy_atom_ang": -1.9, "binding_energy_eV": {"r²SCAN": 288.6, "HSE06": 288.61, "PBEsol": 288.6}, "in_r²SCAN": {"bader_charge_without_and_with_the_hole_e": [-0.77, -1.41], "range_of_the_like_atoms'_initial-state_shifts_from_this_one_eV": [0.0, 0.1], "correction_for_the_hole's_images_already_included_eV": 2.16}}, {"line": "Si 2p3/2", "atom": "Si8", "which_is": "Si bonded to 4 O", "atoms_like_it_with_itself": 4, "bond_lengths_ang": {"O": [1.61, 1.62, 1.62, 1.62]}, "height_over_the_clean_face's_outermost_heavy_atom_ang": -4.3, "binding_energy_eV": {"r²SCAN": 107.73, "HSE06": 107.74, "PBEsol": 107.48}, "shifts": [{"from": "the substrate's own line", "eV": {"r²SCAN": -0.12, "HSE06": -0.12, "PBEsol": -0.11}, "initial-state_part_in_r²SCAN_eV": -0.15, "final-state_part_in_r²SCAN_eV": 0.03}], "in_r²SCAN": {"bader_charge_without_and_with_the_hole_e": [3.23, 3.51], "range_of_the_like_atoms'_initial-state_shifts_from_this_one_eV": [0.0, 0.1], "correction_for_the_hole's_images_already_included_eV": 2.05}}], "agreement_of_the_functionals": {"shifts_whose_sign_they_agree_on": 4, "shifts_whose_sign_they_disagree_on": 0, "other_shifts_within_0.1_eV_of_zero_in_one_or_more": 1, "their_mean_span": "0.07 eV, or 10% of the shifts' mean size"}, "structure": {"about": "In Å, with z along the outward normal. The atoms with lines are numbered, and the slab's nearest atoms follow.", "cell_ang": [[12.857, 0.0, 0.0], [-2.052, 12.692, 0.0], [0.0, 0.0, 23.0]], "atoms": ["C1 0.00 0.00 0.00", "Si2 3.73 -1.52 -1.38", "O3 10.51 9.61 -3.34", "Si4 5.10 2.61 -4.87", "O5 8.77 3.96 -2.71", "C6 10.68 5.06 -0.80", "C7 8.43 6.69 -1.91", "Si8 3.59 -2.09 -4.28", "H 10.16 10.49 -3.21", "H 11.35 5.36 -1.61", "H 10.75 5.82 -0.01", "H 11.04 4.12 -0.39", "H 9.10 7.04 -2.70", "H 7.41 6.76 -2.29", "H 8.53 7.39 -1.08", "H 1.08 -0.12 0.00", "H -0.30 0.34 1.00", "H -0.45 -0.98 -0.16", "Si 9.00 4.28 -4.27", "O 3.42 -2.46 -2.73", "O 5.83 3.61 -5.92", "O 3.68 -3.43 -5.19", "O 3.60 2.31 -5.40", "O 5.91 1.22 -4.80", "Si 10.47 8.97 -4.83", "O 2.33 -1.23 -4.82", "O 4.95 -1.21 -4.40", "O 5.14 3.22 -3.37", "Si 8.92 4.97 -1.39", "C 5.55 -1.51 -1.00", "C 3.21 0.23 -1.76", "C 2.73 -2.28 -0.01"]}, "run_times": ["the ground state of a slab in VASP, in PBEsol and then r²SCAN and then HSE06, with its answer to a field (160 atoms): 1,449 s on 16 vCPUs (Intel Xeon).", "a core hole of a slab in VASP, in PBEsol and then r²SCAN and then HSE06, 10 runs (160 atoms): 871 to 1,461 s each on 16 vCPUs (AMD EPYC, Intel Xeon)."]}